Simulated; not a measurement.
{"formula": "Pb2Ge(SeO3)4", "space_group": "P2_1/c", "property": "phonon spectrum", "method": {"name": "harmonic phonons by finite displacements in r²SCAN", "program": "The DFT code for the forces and phonopy 4.13 for the interpolation, with our own scripts for the force constants and sums", "known_error": "In our tests of r²SCAN on insulators without moments, the highest optical frequency at Γ, without any longitudinal shift, was typically 1.3% from the measured one (91 crystals) and the entropy at 298 K 1.2% (62), with nine in ten within about 6 and 4%, but one soft polar mode was 30% too low."}, "notes": ["The force constants are from frozen waves at 8 distinct wavevectors, on a superlattice that is at least 13 Å across.", "The LO–TO splitting is from Born charges and ε∞ found by perturbation theory with r²SCAN.", "The sums over the modes are given whether or not the crystal survives to each temperature, and leave out anharmonicity and thermal expansion.", "An instability between the calculated wavevectors could be missed, as could a weak one to a uniform strain.", "The Debye temperature is that of a Debye spectrum with the same mean frequency, and can lie far from the usual one, which rests on the sound waves.", "The dispersion's lines are in the reciprocal axes of the conventional cell, and run from Γ up to the wave that doubles the primitive cell. A point with * is interpolated, which is least sure for the lowest branches, and can make a real mode imaginary. At ζ = 0 the longitudinal modes have their shift for that direction. Only the lowest and the highest modes are listed, and … stands for the rest.", "Wavevectors q are in the reciprocal axes of the conventional cell.", "The vibrations are calculated without spin–orbit coupling, which can shift them with such heavy atoms.", "The remaining notes are on the crystal's structure and ground state.", "The gap in r²SCAN is typically 20 to 30% too narrow, by our tests.", "With spin–orbit coupling a gap in r²SCAN is usually too narrow, so it needn't be nearer the real one than the gap without."], "caution": "The crystal's structure or ground state is in some doubt; see the notes after the results.", "values": {"has_imaginary_modes": false, "highest_frequency_cm-1": 833, "optical_frequencies_at_gamma_cm-1": [46, 53, 55, 55, 59, 67, 67, 68, 74, 76, 86, 87, 90, 90, 95, 97, 98, 100, 106, 112, 115, 123, 124, 127, 128, 131, 138, 140, 150, 150, 158, 163, 163, 166, 177, 182, 183, 188, 194, 201, 204, 206, 208, 219, 222, 224, 231, 251, 252, 263, 272, 274, 285, 292, 298, 299, 303, 312, 315, 321, 321, 324, 329, 374, 375, 377, 388, 390, 396, 403, 406, 410, 413, 419, 421, 456, 466, 494, 502, 503, 518, 518, 521, 531, 533, 541, 551, 610, 629, 642, 652, 656, 668, 673, 687, 688, 689, 704, 712, 716, 730, 787, 796, 802, 804, 804, 805, 818, 823, 823, 833], "frequencies_at_zone_boundary_cm-1": {"q = (1/2, 0, 0)": [29, 35, 40, 44, 54, 56, 57, 59, 61, 65, 67, 67, 74, 85, 87, 87, 90, 96, 101, 102, 108, 112, 113, 113, 127, 127, 129, 130, 131, 134, 137, 144, 159, 160, 161, 163, 168, 174, 179, 186, 198, 202, 203, 205, 207, 211, 222, 224, 228, 229, 248, 254, 263, 266, 275, 281, 294, 299, 301, 308, 312, 317, 321, 326, 326, 329, 375, 375, 377, 389, 389, 400, 401, 405, 411, 413, 427, 429, 455, 466, 500, 502, 503, 516, 522, 525, 532, 536, 549, 556, 610, 626, 647, 652, 659, 677, 679, 680, 687, 690, 703, 707, 730, 784, 793, 796, 802, 806, 807, 812, 818, 823, 833, 833], "q = (0, 1/2, 0)": [36, 36, 42, 42, 51, 51, 58, 58, 70, 70, 74, 74, 82, 82, 87, 87, 92, 92, 97, 97, 108, 108, 113, 113, 122, 122, 129, 129, 140, 140, 144, 144, 154, 154, 156, 156, 172, 172, 177, 177, 190, 190, 199, 199, 209, 209, 225, 225, 228, 228, 255, 255, 260, 260, 284, 284, 292, 292, 305, 305, 309, 309, 318, 318, 330, 330, 374, 374, 387, 387, 394, 394, 408, 408, 416, 416, 430, 430, 462, 462, 482, 482, 516, 516, 531, 531, 536, 536, 541, 541, 629, 629, 633, 633, 675, 675, 691, 691, 701, 701, 713, 713, 736, 736, 789, 789, 801, 801, 806, 806, 823, 823, 826, 826], "q = (0, 0, 1/2)": [37, 37, 44, 44, 51, 51, 57, 57, 66, 66, 73, 73, 84, 84, 89, 89, 94, 94, 101, 101, 109, 109, 113, 113, 119, 119, 127, 127, 137, 137, 140, 140, 151, 151, 164, 164, 169, 169, 187, 187, 200, 200, 203, 203, 208, 208, 224, 224, 228, 228, 252, 252, 270, 270, 287, 287, 294, 294, 304, 304, 314, 314, 317, 317, 329, 329, 375, 375, 385, 385, 394, 394, 404, 404, 412, 412, 424, 424, 461, 461, 488, 488, 516, 516, 520, 520, 540, 540, 551, 551, 634, 634, 639, 639, 666, 666, 686, 686, 696, 696, 707, 707, 749, 749, 792, 792, 802, 802, 806, 806, 820, 820, 827, 827], "q = (1/2, 1/2, 1/2)": [38, 38, 46, 46, 55, 55, 59, 59, 61, 61, 64, 64, 85, 85, 93, 93, 95, 95, 99, 99, 103, 103, 115, 115, 117, 117, 122, 122, 136, 136, 146, 146, 152, 152, 164, 164, 170, 170, 190, 190, 190, 190, 201, 201, 205, 205, 223, 223, 228, 228, 252, 252, 275, 275, 275, 275, 296, 296, 297, 297, 308, 308, 312, 312, 329, 329, 373, 373, 385, 385, 397, 397, 403, 403, 418, 418, 427, 427, 459, 459, 488, 488, 515, 515, 520, 520, 533, 533, 558, 558, 625, 625, 651, 651, 673, 673, 675, 675, 690, 690, 728, 728, 740, 740, 787, 787, 803, 803, 805, 805, 821, 821, 827, 827], "q = (1/2, 0, 1/2)": [39, 39, 43, 43, 53, 53, 55, 55, 64, 64, 65, 65, 86, 86, 90, 90, 92, 92, 102, 102, 106, 106, 112, 112, 119, 119, 127, 127, 135, 135, 143, 143, 155, 155, 163, 163, 169, 169, 181, 181, 198, 198, 204, 204, 209, 209, 226, 226, 227, 227, 254, 254, 274, 274, 278, 278, 283, 283, 309, 309, 312, 312, 320, 320, 328, 328, 377, 377, 381, 381, 393, 393, 404, 404, 411, 411, 429, 429, 463, 463, 490, 490, 513, 513, 522, 522, 537, 537, 554, 554, 625, 625, 642, 642, 674, 674, 682, 682, 692, 692, 705, 705, 752, 752, 793, 793, 802, 802, 810, 810, 820, 820, 827, 827], "q = (0, 1/2, 1/2)": [39, 39, 47, 47, 52, 52, 58, 58, 66, 66, 74, 74, 81, 81, 92, 92, 96, 96, 100, 100, 104, 104, 112, 112, 121, 121, 125, 125, 135, 135, 144, 144, 150, 150, 167, 167, 170, 170, 180, 180, 198, 198, 202, 202, 208, 208, 224, 224, 225, 225, 253, 253, 264, 264, 274, 274, 300, 300, 301, 301, 311, 311, 321, 321, 323, 323, 376, 376, 381, 381, 400, 400, 407, 407, 413, 413, 426, 426, 459, 459, 487, 487, 509, 509, 528, 528, 536, 536, 551, 551, 620, 620, 652, 652, 676, 676, 684, 684, 704, 704, 705, 705, 744, 744, 786, 786, 802, 802, 806, 806, 823, 823, 826, 826], "q = (1/2, 1/2, 0)": [41, 41, 49, 49, 53, 53, 58, 58, 62, 62, 70, 70, 87, 87, 87, 87, 93, 93, 97, 97, 109, 109, 115, 115, 121, 121, 124, 124, 139, 139, 146, 146, 150, 150, 157, 157, 170, 170, 191, 191, 197, 197, 201, 201, 204, 204, 227, 227, 230, 230, 254, 254, 261, 261, 283, 283, 291, 291, 299, 299, 303, 303, 318, 318, 332, 332, 376, 376, 382, 382, 396, 396, 404, 404, 420, 420, 426, 426, 464, 464, 481, 481, 517, 517, 526, 526, 536, 536, 546, 546, 632, 632, 637, 637, 674, 674, 680, 680, 698, 698, 714, 714, 746, 746, 786, 786, 803, 803, 806, 806, 822, 822, 827, 827]}, "dispersion_cm-1": {"(ζ, 0, 0)": {"ζ = 0": [0, 0, 0, 46, 53, 55, 56, 59, 67, 68, 68, 74, 76, 86, 87, 90, 90, "…", 812, 818, 823, 833, 833], "ζ = 1/4*": [17, 24, 34, 42, 53, 53, 56, 60, 62, 65, 66, 70, 78, 85, 87, "…", 812, 818, 823, 833, 833], "ζ = 1/2": [29, 35, 40, 44, 54, 56, 57, 59, 61, 65, 67, 67, 74, 85, 87, "…", 812, 818, 823, 833, 833]}, "(0, ζ, 0)": {"ζ = 0": [0, 0, 0, 46, 53, 55, 55, 59, 67, 67, 68, 76, 76, 86, 87, 90, 90, "…", 805, 818, 823, 828, 833], "ζ = 1/4*": [21, 28, 33, 41, 51, 54, 55, 59, 63, 70, 73, 75, 79, 83, 87, "…", 807, 819, 825, 827, 830], "ζ = 1/2": [36, 36, 42, 42, 51, 51, 58, 58, 70, 70, 74, 74, 82, 82, 87, 87, 92, 92, 97, 97, 108, 108, 113, 113, 122, 122, 129, 129, 139, 139, "…", 789, 789, 801, 801, 805, 805, 823, 823, 826, 826]}, "(0, 0, ζ)": {"ζ = 0": [0, 0, 0, 46, 53, 55, 56, 59, 67, 68, 74, 76, 77, 86, 87, 90, 90, "…", 805, 818, 823, 823, 833], "ζ = 1/4*": [21, 23, 33, 49, 51, 52, 55, 62, 62, 68, 74, 77, 84, 86, 87, "…", 806, 819, 823, 824, 831], "ζ = 1/2": [37, 37, 44, 44, 51, 51, 57, 57, 66, 66, 73, 73, 84, 84, 89, 89, 94, 94, 101, 101, 109, 109, 113, 113, 119, 119, 127, 127, 137, 137, "…", 792, 792, 802, 802, 806, 806, 820, 820, 827, 827]}}, "density_of_states": {"bin_width_cm-1": 50, "percent_of_modes": [4, 13, 11, 9, 7, 7, 7, 5, 5, 3, 6, 1, 3, 6, 3, 2, 7]}, "mean_frequency_cm-1": 348, "mean_frequency_by_element_cm-1": {"Pb": 75, "Ge": 267, "Se": 253, "O": 431}, "debye_temperature_of_the_mean_frequency_K": 667, "widest_gap_cm-1": 41, "branch_groups": [{"branches": 46, "range_cm-1": [0, 212], "kinetic_energy_percent": {"Se": 36, "O": 34, "Pb": 26}}, {"branches": 4, "range_cm-1": [219, 232], "kinetic_energy_percent": {"O": 78, "Se": 13}}, {"branches": 16, "range_cm-1": [247, 347], "kinetic_energy_percent": {"O": 75, "Ge": 17}}, {"branches": 12, "range_cm-1": [373, 437], "kinetic_energy_percent": {"O": 87, "Se": 11}}, {"branches": 2, "range_cm-1": [455, 467], "kinetic_energy_percent": {"O": 88, "Se": 12}}, {"branches": 10, "range_cm-1": [481, 569], "kinetic_energy_percent": {"O": 81, "Se": 11}}, {"branches": 24, "range_cm-1": [610, 833], "kinetic_energy_percent": {"O": 87, "Se": 13}}], "zero_point_energy_meV_per_atom": 64.7, "vibrational_free_energy_meV_per_atom": {"50 K": 64, "100 K": 61, "200 K": 49, "298 K": 29, "600 K": -70, "1000 K": -255}, "vibrational_entropy_J_per_K_mol_atoms": {"50 K": 2.8, "100 K": 7.7, "200 K": 16.4, "298 K": 23.3, "600 K": 38.2, "1000 K": 50.3}, "isochoric_heat_capacity_J_per_K_mol_atoms": {"50 K": 4.8, "100 K": 9.5, "200 K": 15.6, "298 K": 19.1, "600 K": 23.0, "1000 K": 24.2}, "isochoric_specific_heat_at_298_K_J_per_g_K": 0.365, "mean_on_site_force_constant_N_per_m": {"Pb": 98, "Ge": 389, "Se": 518, "O": 226}, "rms_displacement_along_one_axis_at_298_K_Å": {"Pb": 0.107, "Ge": 0.08, "Se": 0.091, "O": 0.111}, "rms_displacement_along_one_axis_at_0_K_Å": {"Pb": 0.037, "Ge": 0.036, "Se": 0.039, "O": 0.062}, "rms_displacement_by_axis_at_298_K_Å": {"Pb": {"a": 0.113, "b": 0.101, "c": 0.109}, "Ge": {"a": 0.079, "b": 0.088, "c": 0.073}, "Se": {"a": 0.086, "b": 0.096, "c": 0.089}, "O": {"a": 0.108, "b": 0.118, "c": 0.108}}}, "structure": {"cell": {"a": 9.014, "b": 6.69, "c": 9.313, "beta": 96.36}, "sites": [["Pb", "4e", 0.4618, 0.2372, 0.0966], ["Ge", "2a", 0, 0, 0], ["Se", "4e", 0.1586, 0.1888, 0.2949], ["Se", "4e", 0.2389, 0.6894, 0.1317], ["O", "4e", 0.0338, 0.1176, 0.8236], ["O", "4e", 0.127, 0.1921, 0.1069], ["O", "4e", 0.1685, 0.6669, 0.4841], ["O", "4e", 0.3229, 0.1916, 0.813], ["O", "4e", 0.3475, 0.6373, 0.7246], ["O", "4e", 0.3711, 0.5624, 0.0487]], "relaxed_in": "r²SCAN", "starting_structure": "a calculated one from the Materials Project"}, "ground_state": {"method": "r²SCAN", "program": "dft", "energy_above_hull_meV_per_atom": 0, "magnetic_order": "none"}, "notes_on_the_results": {"notes": ["The optical frequencies at Γ are without the shift of the longitudinal modes, which takes none above the highest.", "The zone's boundary is listed only where a wave doubles the cell. The softest mode there has 38% of its kinetic energy on Se, 28% on Pb, 21% on O and 12% on Ge.", "The remaining notes are on the crystal's structure and ground state.", "The ground state's band edges weren't searched for again with spin–orbit coupling, so its gap with that may be too wide."]}, "run_times": {"this_property": ["r²SCAN single point (38 atoms, 16 k-points): 49 s on 4 vCPUs (Intel Xeon).", "r²SCAN single point, 266 runs: from 9 s (38 atoms, 16 k-points) to 81 s (76 atoms, 8 k-points) on 16 vCPUs, summing to 2.9 h.", "r²SCAN DFPT permittivity and Born charges with their ground state (38 atoms, 16 k-points, further k-points of its own for the field's response): 34 s on 16 vCPUs (Intel Xeon).", "phonopy, phonon spectrum and thermal properties from given force constants (38 atoms): 12 s on 4 vCPUs (AMD EPYC).", "phonopy, phonon density of states from given force constants (38 atoms): 5 s on 4 vCPUs (AMD EPYC).", "phonopy, phonon dispersion from given force constants (38 atoms): 3 s on 4 vCPUs (AMD EPYC).", "Together these used 46 vCPU-hours."]}}